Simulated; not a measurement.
{"material": "amorphous Y₂O₃ on monolayer WSe₂", "family": "amorphous insulators on monolayer channels", "design": {"channel": "WSe2", "host": "Y", "guest": null, "share": 0.2, "nitrogen": 0}, "what": "one periodic stack of amorphous Y₂O₃ and monolayer WSe₂, with two interfaces", "formula": "W12Y46H8O73Se24", "method": "A stack is periodic, with one perfect trigonal prismatic sheet of 12 formula units between the two faces of a film of the insulator. The film was melted and quenched alone by the learned potential PET-MAD, with every mass set to 25 u, and four hydrogens on each face, which extra anions balance (two H₂O in an oxide). Restraints kept it within 21 Å, the anions apart, and each hydrogen on an anion near its face. That potential, with D3's dispersion, laid the sheet on the film and set the stack's height. Then r²SCAN+rVV10 relaxed its atoms for up to about eight steps at Γ, and r²SCAN at one other k-point lined up the sheet and the film's middle by the potentials at their atoms. The insulator's edges are medians over 6 cells of the glass alone, which PET-MAD quenched and r²SCAN relaxed. They are from PBE0 with 1/ε∞ of exact exchange, in one snapshot of PET-MAD's zero-point and 300 K vibrations. The sheet is cut from the 2H crystal, as r²SCAN+rVV10 relaxes that. Its edges are the free sheet's in HSE06, each moved as spin–orbit coupling moves r²SCAN's. The code is our DFT code, but for the crystal, the spin–orbit shifts and the glass's ε∞, which are VASP's.", "check_against_measurements": {"summary": "This method failed its check, against 20 barriers for holes by photoemission on MoS₂ and WS₂ of one or more layers. A change of insulator was 1.31 eV off (root mean square), where 0.5 was allowed and predicting no change gives 1.28. The values were 1.0 eV off, and the worst, one each of TiO₂ and ZnO, 2.5 eV. Three changes of channel on silica were 0.95 eV off, against 0.57. Six conduction edges by internal photoemission were from 0.4 eV too low to 1.4 eV too high. These figures are from before hydrogen was tethered to the anions in the melt. The channel's gap, which the barrier for electrons subtracts, is unchecked, as are the density, the permittivity and the bonds.", "properties": {}}, "caveats": ["The barriers rest on the dipoles of the film's faces, which the potential and the assumed amount of hydrogen set, and the standard errors leave that out. The potential feels no long-range field, and nothing keeps a film unpolarised. So a stack's barriers are for the film's middle, between faces whose own can differ by 2 eV. An insulator that is grown on a sheet may meet it quite differently, and its screening of the sheet's gap isn't included.", "A stack has a gap if r²SCAN gives it over 0.3 eV at its one k-point. The others are averaged in, and the mean is unsound if they are the majority.", "By our own rule, a cell is partly crystallised if its cations' strongest Bragg peak is over half a perfect crystal's. Glassy ones have 0.15 to 0.4 of it, and some lie between.", "The hybrid's gaps of these glasses can miss those of real films by about 2 eV either way. Silica's is 9.9 eV against a measured 8.9 (Afanas'ev and Stesmans, 2000).", "The quick quench leaves defects in some films, such as molecules of water, or silicon with under four anions."], "this_stack": {"electron_barrier_ev": 2.754, "hole_barrier_ev": 0.947, "r2scan_gap_at_one_k_point_ev": 1.341}, "mean_of_all_stacks": {"electron_barrier_ev": 2.55, "hole_barrier_ev": 1.151, "percent_with_a_gap": 100.0}, "partly_crystallised": false, "strongest_bragg_peak_of_the_cations": 0.346, "closest_pair_across_without_hydrogen": {"atoms": "Se–O", "angstrom": 3.07}, "hydrogens_on_no_anion": 0, "quench_ps": 14.4, "structure_from_learned_potential": {"lattice_angstrom": [[11.424, 0.0, 0.0], [-5.712, 9.894, 0.0], [0.0, 0.0, 25.367]], "sites_fractional": [["W", 0.1479, 0.6393, 0.0657], ["Se", 0.8155, 0.3072, 0.9989], ["Se", 0.814, 0.3054, 0.1308], ["W", 0.3139, 0.9708, 0.0652], ["Se", 0.9819, 0.6397, 0.9999], ["Se", 0.9813, 0.6392, 0.1316], ["W", 0.1484, 0.1394, 0.0663], ["Se", 0.8154, 0.806, 0.9997], ["Se", 0.8139, 0.8058, 0.1305], ["W", 0.3138, 0.4721, 0.0657], ["Se", 0.9835, 0.1409, 1.0], ["Se", 0.9816, 0.1432, 0.1294], ["W", 0.4814, 0.8056, 0.0649], ["Se", 0.1487, 0.4742, 0.9997], ["Se", 0.1482, 0.4734, 0.1314], ["W", 0.4831, 0.3063, 0.0662], ["Se", 0.1475, 0.9723, 0.0006], ["Se", 0.1477, 0.9715, 0.1311], ["W", 0.6485, 0.6393, 0.0654], ["Se", 0.3158, 0.3037, 0.002], ["Se", 0.3155, 0.3064, 0.1318], ["W", 0.8152, 0.9731, 0.0649], ["Se", 0.481, 0.6376, 0.9994], ["Se", 0.4807, 0.6386, 0.1302], ["W", 0.6494, 0.1401, 0.0644], ["Se", 0.3143, 0.8053, 0.9996], ["Se", 0.3158, 0.8055, 0.1306], ["W", 0.8159, 0.4726, 0.0655], ["Se", 0.481, 0.1393, 0.9999], ["Se", 0.4807, 0.1367, 0.1293], ["W", 0.9806, 0.805, 0.0658], ["Se", 0.6487, 0.4724, 0.0001], ["Se", 0.6498, 0.4735, 0.1311], ["W", 0.9819, 0.3091, 0.0649], ["Se", 0.6488, 0.9724, 0.9993], ["Se", 0.6484, 0.9734, 0.1299], ["Y", 0.7034, 0.727, 0.7233], ["Y", 0.5739, 0.7667, 0.409], ["O", 0.4033, 0.3365, 0.3794], ["Y", 0.6902, 0.9326, 0.521], ["Y", 0.9649, 0.8506, 0.8125], ["O", 0.5434, 0.4831, 0.272], ["O", 0.9425, 0.2871, 0.4759], ["O", 0.4979, 0.001, 0.6522], ["O", 0.2155, 0.2665, 0.5237], ["O", 0.3986, 0.4495, 0.6231], ["Y", 0.5283, 0.0949, 0.429], ["Y", 0.4614, 0.0597, 0.5752], ["O", 0.3091, 0.4889, 0.4595], ["O", 0.5777, 0.4894, 0.8612], ["O", 0.5312, 0.5421, 0.7616], ["Y", 0.3839, 0.891, 0.3226], ["O", 0.3892, 0.7188, 0.8218], ["O", 0.9788, 0.1975, 0.8], ["O", 0.8006, 0.8889, 0.7802], ["O", 0.8036, 0.086, 0.5793], ["Y", 0.9528, 0.7905, 0.3745], ["Y", 0.3132, 0.746, 0.485], ["O", 0.6127, 0.7795, 0.2372], ["O", 0.1264, 0.2656, 0.6769], ["Y", 0.8996, 0.1487, 0.4087], ["Y", 0.7739, 0.493, 0.2562], ["O", 0.6058, 0.9635, 0.3155], ["O", 0.5148, 0.0848, 0.7747], ["O", 0.3226, 0.9657, 0.2466], ["O", 0.3838, 0.1895, 0.5882], ["O", 0.0621, 0.9401, 0.4366], ["Y", 0.2109, 0.2109, 0.6043], ["O", 0.8354, 0.5931, 0.4148], ["Y", 0.0744, 0.1898, 0.2913], ["O", 0.2618, 0.3892, 0.8906], ["Y", 0.716, 0.204, 0.3136], ["O", 0.5877, 0.5805, 0.4422], ["Y", 0.7712, 0.9153, 0.2979], ["Y", 0.1665, 0.2116, 0.8325], ["O", 0.8343, 0.9082, 0.6693], ["Y", 0.5594, 0.394, 0.6165], ["Y", 0.4811, 0.6221, 0.5589], ["Y", 0.8743, 0.5561, 0.7017], ["O", 0.2775, 0.5716, 0.6942], ["Y", 0.5198, 0.8941, 0.7735], ["O", 0.4237, 0.8708, 0.4123], ["O", 0.556, 0.8074, 0.7056], ["O", 0.1796, 0.8875, 0.345], ["O", 0.237, 0.1409, 0.2899], ["O", 0.6081, 0.251, 0.2413], ["Y", 0.89, 0.3197, 0.7877], ["O", 0.0246, 0.4901, 0.8426], ["O", 0.7826, 0.1451, 0.7138], ["Y", 0.2508, 0.4417, 0.3774], ["O", 0.0456, 0.6234, 0.6446], ["O", 0.2743, 0.6124, 0.5648], ["O", 0.1147, 0.2199, 0.3801], ["Y", 0.4048, 0.3571, 0.4726], ["O", 0.2633, 0.4037, 0.7882], ["O", 0.7492, 0.2293, 0.4002], ["Y", 0.15, 0.9652, 0.513], ["Y", 0.037, 0.6112, 0.5583], ["O", 0.7357, 0.7551, 0.3538], ["O", 0.735, 0.3707, 0.7535], ["O", 0.1443, 0.818, 0.8098], ["Y", 0.3698, 0.7647, 0.655], ["O", 0.5418, 0.8199, 0.5964], ["Y", 0.6099, 0.1921, 0.6995], ["O", 0.9523, 0.9935, 0.2349], ["O", 0.6823, 0.3931, 0.328], ["O", 0.4726, 0.115, 0.3468], ["O", 0.2995, 0.6987, 0.2765], ["O", 0.9594, 0.6819, 0.2834], ["O", 0.7261, 0.7626, 0.5459], ["O", 0.3571, 0.1298, 0.4583], ["Y", 0.2217, 0.0904, 0.3831], ["O", 0.0033, 0.397, 0.5816], ["Y", 0.5468, 0.3588, 0.7874], ["O", 0.8318, 0.4634, 0.5149], ["O", 0.1051, 0.583, 0.4789], ["O", 0.9895, 0.9664, 0.3275], ["Y", 0.9154, 0.453, 0.431], ["O", 0.8646, 0.688, 0.7551], ["Y", 0.1077, 0.9149, 0.2678], ["O", 0.099, 0.0292, 0.7662], ["Y", 0.2882, 0.0064, 0.7719], ["O", 0.6039, 0.0887, 0.5114], ["O", 0.0443, 0.0086, 0.878], ["O", 0.9683, 0.751, 0.5361], ["Y", 0.4554, 0.2628, 0.2946], ["O", 0.2785, 0.8783, 0.5384], ["O", 0.8737, 0.1399, 0.3197], ["Y", 0.9487, 0.0769, 0.7305], ["O", 0.0709, 0.0023, 0.5858], ["Y", 0.6942, 0.9807, 0.6486], ["Y", 0.8003, 0.2666, 0.5491], ["O", 0.6644, 0.2697, 0.6147], ["Y", 0.4181, 0.5467, 0.8364], ["O", 0.3241, 0.8325, 0.734], ["O", 0.0121, 0.4808, 0.7364], ["O", 0.3517, 0.199, 0.8136], ["O", 0.7453, 0.6056, 0.6495], ["O", 0.5578, 0.4667, 0.5359], ["Y", 0.1392, 0.4087, 0.5143], ["Y", 0.1866, 0.6566, 0.7846], ["O", 0.0742, 0.4825, 0.3715], ["Y", 0.0864, 0.5418, 0.2915], ["O", 0.8865, 0.3917, 0.265], ["Y", 0.3458, 0.4247, 0.7094], ["O", 0.2032, 0.4154, 0.2854], ["O", 0.7518, 0.9555, 0.4382], ["Y", 0.8833, 0.8136, 0.603], ["O", 0.4805, 0.3015, 0.702], ["Y", 0.756, 0.609, 0.4954], ["Y", 0.6139, 0.5286, 0.3632], ["Y", 0.4192, 0.5905, 0.2662], ["O", 0.4487, 0.6105, 0.3493], ["Y", 0.0834, 0.4398, 0.6617], ["O", 0.5056, 0.7573, 0.4907], ["H", 0.3372, 0.9227, 0.2166], ["H", 0.5795, 0.195, 0.2103], ["H", 0.5815, 0.8398, 0.2259], ["H", 0.932, 0.9987, 0.1985], ["H", 0.0429, 0.9965, 0.9155], ["H", 0.273, 0.3822, 0.9277], ["H", 0.5781, 0.4574, 0.8963], ["H", 0.0456, 0.4833, 0.8784]]}, "structure_after_r2scan": {"lattice_angstrom": [[11.424, 0.0, 0.0], [-5.712, 9.894, 0.0], [0.0, 0.0, 25.367]], "sites_fractional": [["W", 0.1212, 0.6117, 0.064], ["Se", 0.7868, 0.2795, 0.9969], ["Se", 0.788, 0.2782, 0.1294], ["W", 0.2882, 0.9442, 0.0643], ["Se", 0.954, 0.6118, 0.9983], ["Se", 0.9537, 0.6111, 0.1301], ["W", 0.1204, 0.111, 0.0642], ["Se", 0.7871, 0.7774, 0.9978], ["Se", 0.7877, 0.7797, 0.1305], ["W", 0.2868, 0.4442, 0.0642], ["Se", 0.9547, 0.112, 0.9973], ["Se", 0.9522, 0.1151, 0.127], ["W", 0.4539, 0.7783, 0.0641], ["Se", 0.1223, 0.447, 0.9974], ["Se", 0.1199, 0.4446, 0.1298], ["W", 0.4549, 0.278, 0.0651], ["Se", 0.1209, 0.9438, 0.999], ["Se", 0.1212, 0.944, 0.1301], ["W", 0.6218, 0.6125, 0.0647], ["Se", 0.2882, 0.276, 0.9997], ["Se", 0.2865, 0.2775, 0.1307], ["W", 0.7865, 0.9441, 0.0632], ["Se", 0.4547, 0.6113, 0.9987], ["Se", 0.4533, 0.6111, 0.1302], ["W", 0.6214, 0.1125, 0.0632], ["Se", 0.2877, 0.7783, 0.9979], ["Se", 0.2875, 0.7773, 0.1299], ["W", 0.7872, 0.4445, 0.0639], ["Se", 0.4534, 0.1119, 0.9981], ["Se", 0.4547, 0.1103, 0.1298], ["W", 0.9529, 0.7777, 0.0643], ["Se", 0.6201, 0.4449, 0.9989], ["Se", 0.6221, 0.4458, 0.1307], ["W", 0.954, 0.2811, 0.0624], ["Se", 0.6199, 0.9442, 0.9976], ["Se", 0.6214, 0.9465, 0.1292], ["Y", 0.7034, 0.7355, 0.7232], ["Y", 0.596, 0.8039, 0.4038], ["O", 0.423, 0.3463, 0.3868], ["Y", 0.7034, 0.9446, 0.5209], ["Y", 0.9643, 0.8614, 0.8113], ["O", 0.5662, 0.5017, 0.2761], ["O", 0.955, 0.3006, 0.4783], ["O", 0.499, 0.0071, 0.6508], ["O", 0.1891, 0.2379, 0.5256], ["O", 0.3933, 0.4469, 0.6159], ["Y", 0.5464, 0.1075, 0.4283], ["Y", 0.4711, 0.0732, 0.573], ["O", 0.3374, 0.4816, 0.4737], ["O", 0.5686, 0.4873, 0.8584], ["O", 0.5312, 0.547, 0.7583], ["Y", 0.3953, 0.9005, 0.3246], ["O", 0.3834, 0.7221, 0.8175], ["O", 0.9789, 0.2064, 0.7985], ["O", 0.8022, 0.8983, 0.7798], ["O", 0.8097, 0.0979, 0.5801], ["Y", 0.9608, 0.7992, 0.3741], ["Y", 0.3233, 0.7685, 0.4857], ["O", 0.6241, 0.7945, 0.235], ["O", 0.1272, 0.2716, 0.6765], ["Y", 0.9198, 0.1707, 0.4088], ["Y", 0.7861, 0.517, 0.2626], ["O", 0.6152, 0.9431, 0.3249], ["O", 0.5098, 0.0908, 0.7706], ["O", 0.3203, 0.942, 0.2417], ["O", 0.392, 0.2088, 0.5723], ["O", 0.0707, 0.9426, 0.4391], ["Y", 0.213, 0.211, 0.6077], ["O", 0.8468, 0.603, 0.4158], ["Y", 0.0964, 0.1992, 0.2958], ["O", 0.2648, 0.3969, 0.8881], ["Y", 0.7365, 0.2281, 0.3149], ["O", 0.6308, 0.6436, 0.4453], ["Y", 0.7925, 0.9277, 0.2964], ["Y", 0.1669, 0.2181, 0.829], ["O", 0.8339, 0.9138, 0.6692], ["Y", 0.5664, 0.4088, 0.6145], ["Y", 0.4919, 0.6309, 0.5454], ["Y", 0.8706, 0.5608, 0.7026], ["O", 0.2744, 0.5757, 0.6884], ["Y", 0.5069, 0.8959, 0.7675], ["O", 0.4297, 0.8883, 0.412], ["O", 0.5536, 0.809, 0.702], ["O", 0.1927, 0.8951, 0.3466], ["O", 0.2596, 0.149, 0.2931], ["O", 0.6169, 0.2657, 0.243], ["Y", 0.8861, 0.3248, 0.7882], ["O", 0.0243, 0.494, 0.843], ["O", 0.7855, 0.1556, 0.7111], ["Y", 0.2814, 0.4442, 0.3886], ["O", 0.0357, 0.6238, 0.6444], ["O", 0.2838, 0.6295, 0.5636], ["O", 0.1331, 0.2269, 0.3836], ["Y", 0.3956, 0.3209, 0.4903], ["O", 0.2649, 0.4069, 0.7835], ["O", 0.7678, 0.2461, 0.4005], ["Y", 0.1518, 0.9728, 0.5177], ["Y", 0.0502, 0.6225, 0.5588], ["O", 0.7508, 0.7681, 0.3506], ["O", 0.7306, 0.3751, 0.7524], ["O", 0.1449, 0.8302, 0.8098], ["Y", 0.37, 0.7665, 0.6463], ["O", 0.5463, 0.8321, 0.591], ["Y", 0.612, 0.1983, 0.6968], ["O", 0.9827, 0.0125, 0.2353], ["O", 0.6993, 0.4089, 0.3332], ["O", 0.5014, 0.1253, 0.3439], ["O", 0.3114, 0.7036, 0.2794], ["O", 0.9552, 0.7123, 0.2855], ["O", 0.7371, 0.7755, 0.5487], ["O", 0.3647, 0.1226, 0.4592], ["Y", 0.2289, 0.0903, 0.3864], ["O", 0.0125, 0.407, 0.5825], ["Y", 0.539, 0.3584, 0.7838], ["O", 0.8497, 0.4782, 0.5151], ["O", 0.1227, 0.5928, 0.4786], ["O", 0.0086, 0.9841, 0.3305], ["Y", 0.9311, 0.4652, 0.4329], ["O", 0.8674, 0.6988, 0.7544], ["Y", 0.1233, 0.9254, 0.2694], ["O", 0.0977, 0.0374, 0.7635], ["Y", 0.2836, 0.0116, 0.767], ["O", 0.6144, 0.1018, 0.5108], ["O", 0.0488, 0.0191, 0.8786], ["O", 0.9784, 0.7625, 0.5383], ["Y", 0.4754, 0.2848, 0.3031], ["O", 0.2835, 0.8886, 0.5427], ["O", 0.8895, 0.1547, 0.3179], ["Y", 0.9479, 0.0853, 0.7286], ["O", 0.0871, 0.9987, 0.5973], ["Y", 0.6933, 0.9837, 0.6466], ["Y", 0.8098, 0.2782, 0.5488], ["O", 0.6633, 0.2777, 0.6125], ["Y", 0.4159, 0.5519, 0.8312], ["O", 0.3142, 0.8343, 0.73], ["O", 0.0086, 0.4884, 0.7378], ["O", 0.348, 0.1996, 0.8123], ["O", 0.7404, 0.6098, 0.6511], ["O", 0.5746, 0.4779, 0.533], ["Y", 0.1497, 0.4162, 0.5186], ["Y", 0.1803, 0.6661, 0.784], ["O", 0.0903, 0.4698, 0.3766], ["Y", 0.1107, 0.529, 0.2965], ["O", 0.9031, 0.4152, 0.269], ["Y", 0.3484, 0.4369, 0.7042], ["O", 0.2304, 0.4236, 0.2893], ["O", 0.7706, 0.9821, 0.4391], ["Y", 0.8898, 0.8152, 0.6075], ["O", 0.4731, 0.3021, 0.6971], ["Y", 0.7748, 0.629, 0.4964], ["Y", 0.6317, 0.5484, 0.373], ["Y", 0.4433, 0.6057, 0.2731], ["O", 0.4623, 0.6162, 0.3562], ["Y", 0.0754, 0.4396, 0.664], ["O", 0.515, 0.7805, 0.4861], ["H", 0.3143, 0.8593, 0.2287], ["H", 0.57, 0.195, 0.2174], ["H", 0.5853, 0.853, 0.2347], ["H", 0.9685, 0.0225, 0.1986], ["H", 0.0989, 0.0039, 0.9056], ["H", 0.2881, 0.385, 0.9233], ["H", 0.5594, 0.4469, 0.8926], ["H", 0.0555, 0.4804, 0.8764]]}, "definitions": "The barrier for holes is the channel's valence edge less the insulator's, and that for electrons is the insulator's conduction edge less the channel's. By our own rule, the glass's valence edge passes over one filled level for every 20 anions, which in oxides usually puts it 0.2 to 0.7 eV under the highest, and with nitrogen can put it further. Its conduction edge passes over up to as many empty levels that are spread over fewer than ten atoms.", "run_times": ["r²SCAN and HSE06 on the channel in our DFT code, 2 runs (3 to 12 atoms): 24 to 45 s each on 16 vCPUs (AMD EPYC, Intel Xeon).", "melt, quench and vibrations of the glass with PET-MAD, 6 runs (100 atoms): 794 to 1,457 s each on 4 vCPUs (AMD EPYC, Intel Xeon).", "r²SCAN relaxation of the glass in our DFT code, 6 runs (100 atoms): 71 to 793 s each on 16 vCPUs (AMD EPYC, Intel Xeon).", "levels of the glass in our DFT code, once with HSE06 and twice with dielectric-dependent PBE0, 6 runs (100 atoms): 268 to 374 s each on 16 vCPUs (AMD EPYC, Intel Xeon).", "melt and quench of the film with PET-MAD, 16 runs (127 atoms): 957 to 2,877 s each on 4 vCPUs (AMD EPYC, Intel Xeon).", "relaxation of the sheet on the film with PET-MAD and D3, 16 runs (163 atoms): 288 to 677 s each on 4 vCPUs (AMD EPYC).", "r²SCAN+rVV10 relaxation of the stack in our DFT code, 16 runs (163 atoms): 70 to 214 s each on 16 vCPUs (AMD EPYC, Intel Xeon)."]}